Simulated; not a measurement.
{"series": "on bare Al(111): SiH₂Cl₂ loses one Cl after another, the first as it arrives from the gas", "what_changes": "the number of ligands already lost", "about": "These values are gathered from the members' own records, and the series may have further members that aren't given here. A pair of members is compared in the methods that have both. The methods disagree on it if two put it in opposite orders, each by more than any stated margin, and it's otherwise too close to tell if one is within that margin. Signs are counted likewise. A percentage is null where the mean size is within the margin. Agreement between methods doesn't show that they're right.", "quantities": [{"quantity": "the reaction energy, in eV", "methods_and_checks": [{"for": ["0"], "about": "Plane-wave PAW DFT on slabs in the DFT code, with no zero-point terms. A learned potential proposed the structures, r²SCAN+rVV10 converged them, and any other method is a single point on those. This sort of step missed our check against measurements. Against 10 barriers from the gas to the dissociation of H₂, CH₄ and NH₃ on elemental metals, derived from experiments, r²SCAN+rVV10 was off by 0.34 eV on average (55% of their mean size), and too low in 9. Of 24 differences over 0.3 eV between those cases, r²SCAN+rVV10 had the right sign in 24, and was off by 0.26 eV (35%) on average. Most of the references are for a rigid face, where ours relaxes. That of H₂ on Ru is on the way in from the gas, where ours is a later saddle. No precursor was checked. RPBE has no dispersion term, so can put a state that dispersion binds, as it does a large adsorbed molecule, far too high. The methods' agreement is therefore also counted without it."}, {"for": ["1"], "about": "Plane-wave PAW DFT on slabs in the DFT code, with no zero-point terms. A learned potential proposed the structures, r²SCAN+rVV10 converged them, and any other method is a single point on those. This sort of step hasn't been checked against measurements. Where 17 of our saddles' energies from the gas were set against experiments, mostly for small molecules on silicon and metals, r²SCAN+rVV10 was off by 0.38 eV on average (70% of their mean size), and too low in 16. On the same structures the error was 0.30 eV (55%) in rev-vdW-DF2, 0.28 eV (51%) in RPBE. RPBE has no dispersion term, so can put a state that dispersion binds, as it does a large adsorbed molecule, far too high. The methods' agreement is therefore also counted without it."}], "members": [{"member": "0", "note": "Its own record lists a doubt. In its adsorbed state a bond of the gas is already over 20% longer.", "r²SCAN+rVV10": -0.83, "rev-vdW-DF2": -0.96, "RPBE": -0.11}, {"member": "1", "r²SCAN+rVV10": 0.13, "rev-vdW-DF2": 0.17, "RPBE": 0.23}], "agreement": {"margin": 0.03, "all methods but RPBE": {"on_each_member's_sign": {"agree": 2, "disagree": 0}, "on_each_pair's_order": {"agree": 1, "disagree": 0}}, "all methods": {"on_each_member's_sign": {"agree": 2, "disagree": 0}, "on_each_pair's_order": {"agree": 1, "disagree": 0}}, "rev-vdW-DF2 against r²SCAN+rVV10": {"on_each_member's_sign": {"agree": 2, "disagree": 0}, "on_each_pair's_order": {"agree": 1, "disagree": 0}, "mean_difference": -0.045, "mean_absolute_difference_as_percent_of_the_mean_size": 17.7, "mean_absolute_difference_in_changes_between_members_as_percent_of_their_mean_size": 17.7}, "RPBE against r²SCAN+rVV10": {"on_each_member's_sign": {"agree": 2, "disagree": 0}, "on_each_pair's_order": {"agree": 1, "disagree": 0}, "mean_difference": 0.41, "mean_absolute_difference_as_percent_of_the_mean_size": 85.4, "mean_absolute_difference_in_changes_between_members_as_percent_of_their_mean_size": 64.6}}}]}